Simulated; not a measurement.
{"formula": "AgCu3O2", "space_group": "R-3m", "property": "point defect", "of": {"defect": "Sr on Ag's site"}, "method": {"name": "r²SCAN supercell at one k-point, searched from several starting structures in PBEsol, corrected for its size, and set against HSE06's band edges", "program": "VASP 6.6.1, with our DFT code for the band edges and the permittivity, and pydefect 0.10.1 for the correction"}, "notes": ["Charges from +1 to −1 were calculated, in a supercell of 54 atoms whose images lie 9.8 Å apart. There, at one mean-value k-point, away from Γ, VASP relaxed seven defect structures with PBEsol, and then, with r²SCAN, the best at each charge that the defect held. A relaxation stops, often at its first step in the second functional, once it is predicted to gain under 4 meV more in the first or 8 meV in the second, and that gain is counted. One that runs out of steps may have up to 50 meV left. The size correction (after Kumagai and Oba) uses a static permittivity of 7.6 to 10.5 by axis.", "Only the nearest neighbours are listed, so longer bonds may be left out.", "The remaining notes are on the crystal's structure and ground state.", "r²SCAN binds monovalent Cu in oxides too weakly against divalent Cu and the metal, by about 0.1 eV for each Cu atom in our test against measurement. So it makes Cu₂O unstable against CuO and Cu, though the real one is stable.", "r²SCAN puts Cu's and Ag's filled d levels too high, so such a compound's gap is typically 0.8 to 1.5 eV too narrow, and can close."], "caution": "Some of these results are doubtful; see the notes after them.", "structure": {"cell": {"a": 5.671, "c": 9.123}, "sites": [["Ag", "3a", 0, 0, 0], ["Cu", "9e", 0.5, 0, 0], ["O", "6c", 0, 0, 0.2457]], "relaxed_in": "r²SCAN", "starting_structure": "a calculated one from the Open Quantum Materials Database"}, "values": {"host_band_gap_eV": 1.95, "stable_charges": [1, 0], "further_charges_may_be_stable": true, "transition_levels": [{"charges": "+1/0", "above_valence_band_eV": 1.78, "below_conduction_band_eV": 0.17, "kind": "shallow donor"}], "formation_energy_with_fermi_level_at_valence_band_top_eV": {"+1": 0.5, "0": 2.28}, "formation_energy_with_fermi_level_in_mid_gap_eV": 1.47, "growth_for_these_energies": {"favours_the_defect": "most", "chemical_potentials_from_elements_at_0_K_eV": {"Sr": -4.68, "Ag": 0.0}, "in_equilibrium_with": ["the phases into which the crystal would decompose, in its place", "elemental Ag", "elemental Cu", "solid CuO from the Materials Project", "solid SrCuO₂ from the Materials Project"]}}, "ground_state": {"method": "r²SCAN", "program": "our DFT code", "energy_above_hull_meV_per_atom": 77, "magnetic_order": "none"}, "notes_on_the_results": {"notes": ["Aligned by the mean electrostatic potential, HSE06's valence-band top lies 0.75 eV below r²SCAN's, and its conduction-band bottom 0.30 eV above r²SCAN's, whose gap is 0.91 eV with the supercell's settings. Unless it is said below, a deep level stays put while those edges move, so its depth changes by that edge's shift.", "The level (+1/0) is shallow: no deeper state of its electron was found by a search that began in PBEsol, and a hydrogen-like model with a calculated band mass of 1.1 free-electron masses binds it by roughly 0.17 eV.", "At a charge of +1, it has 2 O at 2.38 Å, where Ag had 2 O at 2.24 Å.", "These energies put the crystal 77 meV per atom above its competing phases of other formulas, so it is taken as level with them, which narrows the chemical potentials' range or fixes them.", "At a charge of −1 the extra electrons spread widely from each of the search's usual starting structures that settled in PBEsol, whose conduction band lies too low. So two distorted starting structures were relaxed again at a k-point where that band lies 0.26 eV higher. None gave a settled structure with those electrons localised in the gap. A DX centre isn't ruled out.", "O₂ is taken as no richer than at 1000 K and 1 bar, and all else is at 0 K. No growth is in equilibrium with so unstable a crystal. Its own atoms' chemical potentials are on average 0.08 eV higher than those that are used, and one element's may be many times that, which would shift the formation energies, but not the levels.", "The remaining notes are on the crystal's structure and ground state.", "The crystal's relaxation moved far from the starting structure."], "on_the_method": {"known_error": "Twenty donors' levels were 0.15 eV from measured ones on average, but the seven deeper than 0.1 eV were 0.4 off and the worst 1.4; formation energies were 0.5 eV off for Schottky and Frenkel pairs, nearly all in halides, and a like calculation of neutral oxygen vacancies was 0.8 eV off."}}, "run_times": {"this_property": ["Our DFT code, r²SCAN single point (6 atoms, 5×5×5 k-mesh): 5 s on 4 vCPUs (Intel Xeon).", "Our DFT code, HSE06 single point with band energies (6 atoms, 175 k-points, bands at 4 k-points): 43 s on 16 vCPUs (AMD EPYC).", "Our DFT code, r²SCAN single point with band energies (6 atoms, 200 k-points, bands at 4 k-points): 5 s on 4 vCPUs (Intel Xeon).", "Our DFT code, r²SCAN DFPT Γ-point phonons, permittivity and Born charges with their ground state (6 atoms, 7×7×7 k-mesh, further k-points of its own for the field's response): 22 s on 16 vCPUs (AMD EPYC).", "pydefect, finite-size charge corrections, 6 runs: 2 to 3 s each on 4 vCPUs (AMD EPYC), summing to 13 s.", "Its runs, timed or not, include those on the perfect crystal, and any on an element, but not those behind its hull of competing phases."]}}